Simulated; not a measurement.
{"step": "Co(Me-amd)2* → Co(CH3NC(CH2)NCH3)(Me-amd)* + H*", "covered_by": "I*, 9 in the cell, or 6.1 a nm²", "abbreviations": {"Me-amd": "N,N'-dimethylacetamidinate, C4H9N2"}, "face": "CoSi₂(111)", "about": "Part of a network of reactions for the thermal atomic layer deposition of CoSi2 on itself. The slab was cut from the crystal at rev-vdW-DF2's lattice (a = 5.349 Å), and is 10.7 Å thick, with its lowest 50% of atoms held and Si outermost. In rev-vdW-DF2 it had the lowest surface energy of 18 endings of 9 low-index faces that aren't polar, each in its smallest cell, at chemical potentials midway between those of the film's equilibria with its two neighbouring solids. In rev-vdW-DF2's tests of this slab with Cl, CO and an adatom, a finer k-mesh than the energies' moved an energy of adsorption by up to 0.02 eV (1.6%), a wider cell (where the site was the same) by 0.01 eV (1.2%), and more held layers by 0.09 eV (7.5%), where the percentages are of those energies' mean size.", "method": "Plane-wave PAW DFT in our DFT code. rev-vdW-DF2 made the structures and vibrations, from starts that learned potentials proposed, and r²SCAN+rVV10, optB88-vdW and RPBE are single points on those structures. optB88-vdW is close kin to rev-vdW-DF2, so their agreement shows little. RPBE has no dispersion, so it binds large fragments too weakly, to the slab and to each other. A star marks what is adsorbed. Energies are electronic, with no zero-point energy unless they say so. PET-MAD ran with D3 dispersion. The slab is Co48Si96, with its lowest 72 atoms held, in a cell of 1.49 nm² by 32.5 Å, with a dipole correction. Its k-mesh is 2×2 shifted for structures and 3×3 shifted for energies, which are extrapolated from a Gaussian smearing of 0.2 eV. Each energy had a search for lower electronic states. rev-vdW-DF2's also tested for a magnet, and the other methods have spin only where it found one. In a bond or a structure the slab's atoms are marked (s) and the layer's (l), and z is from the slab's highest atom under the layer alone. Atoms count as bonded within 1.22 times the sum of their covalent radii plus 0.1 Å, and hollows of different stacking aren't told apart. Wavenumbers are with the slab held still, so by the reduced mass the stretch of a bond to one of its atoms is too low, by up to about half where that atom is much the lighter. The layer is held still too, so the stretch of a heavy atom's bond to one of its light atoms can be several times too low. The layer's copies are spectators, and whatever the equation names is added to them. Every structure has that same count, which stay whole on the slab but are arranged anew, and its energy is taken against the layer alone, as its own search arranged it, which needn't be the lowest way. What is added can squeeze the spectators into the rest of a small cell, which can cost more than on a wide face at this coverage. Only a metal atom that is added, bare or in a complex, may bond to spectators, and not if one of its ligands is their like. Any other bond to one counts as another species, and so as another step. Whether such a layer would form, or last at a process's temperature, isn't tested here. Each reactant and product is at its lowest found, in a cell of its own with the whole layer. But Co(Me-amd)2* was sought by landing the free molecule, so a lower form may lie behind a barrier. A path may pass through such a form, and the values still count from the given one.", "the_layer_alone_in_rev-vdW-DF2": {"copies_by_their_bonds": {"I to 1 Co and 1 Si": 3, "I to 1 Si": 3, "I to 1 Co and 2 Si": 3}}, "search": "The learned potential PET-MAD began 18 scans and 40 guesses with the bonds half made, tried tops in 112 further arrangements of the spectators, and refined the lowest. A further search put DFT's top on the clean face among the spectators. DFT tried only the lowest few paths, and a lower one may exist. Moves between sites, of the spectators too, are taken to be faster than the step.", "known_errors": ["Against 15 barriers of small molecules on Ru, Rh, Ir and NiAl, derived from measurements (three are those of functionals that match molecular beams, one of them RPBE), the mean absolute error was 0.41 eV (46% of the mean size) in rev-vdW-DF2, 0.50 (55%) in r²SCAN+rVV10, 0.35 (39%) in optB88-vdW and 0.16 (18%) in RPBE. On average rev-vdW-DF2 put the 7 from the gas 0.56 eV (77%) too low, the 5 splittings on the surface 0.29 eV (31%) too low and the 3 recombinations 0.28 eV (22%) too high. In rev-vdW-DF2, 29 differences between them of over 0.2 eV (0.87 on average) were 58% off, and 86% had the right sign. So rev-vdW-DF2 missed our pass mark (0.2 eV and 25%, with differences under 50% off and 85% right in sign). RPBE met it. Trends between faces are barely tested. No measured case had a halogen, a precursor or a large ligand, or was on Mo or a silicide.", "In all 26 whole reactions that were checked against tabulated enthalpies (of metal halides, carbonyls and RuO₄), all four methods put the way from the gaseous precursor to the film too far uphill, by a mean 1.6 to 1.9 eV a molecule (47% to 57% of the mean size). Their spread doesn't show this error, and how it's shared among the steps is unknown.", "That check is of clean faces. Among spectators only two values were checked, water's binding among O on Ru and CO's barrier to burning among O on Rh (with 0.44 of a layer, against the measured 0.5), and the mean absolute error was 0.18 eV (20% of the mean size) in rev-vdW-DF2, 0.33 (37%) in r²SCAN+rVV10, 0.18 (21%) in optB88-vdW and 0.27 (30%) in RPBE. These are too few for a pass.", "A lower arrangement may exist. A fragment that is no step's reactant has seldom had such a start.", "Of 161 random states and tops on covered faces, a search twice as long from another seed found one lower by over 0.1 eV for 29 (18%), by 1.12 eV at most, and only a higher one for 25. It found one for 1 of the 2 that had none.", "In 14 random cases with no spin in the narrower cells, VASP's r²SCAN+rVV10 gave the saddles' heights over their two ends within 0.008 eV of this program's on average (1.0% of their mean size), and 0.04 eV at worst."], "outcome": "The top is a saddle that was converged on DFT's forces, with a negative curvature along its mode. DFT relaxations from its two sides gave the structures before and after it. Those could stop at 0.05 eV/Å, so either may be a shelf and no true minimum.", "top_above_the_reactants_eV": {"covered": {"rev-vdW-DF2": 2.04, "r²SCAN+rVV10": 2.14, "optB88-vdW": 2.1, "RPBE": 2.5, "range": "0.46 eV, 21% of their mean size (0.10 eV without RPBE)"}, "clean": {"rev-vdW-DF2": 0.68, "r²SCAN+rVV10": 0.56, "optB88-vdW": 0.81, "RPBE": 1.05}}, "top_above_the_free_molecule_eV": {"covered": {"rev-vdW-DF2": 0.89, "r²SCAN+rVV10": 0.83, "optB88-vdW": 0.67, "RPBE": 2.66, "range": "1.99 eV, 158% of their mean size (0.22 eV without RPBE)", "signs": "agree"}, "clean": {"rev-vdW-DF2": -3.42, "r²SCAN+rVV10": -3.65, "optB88-vdW": -3.28, "RPBE": -0.73}}, "rise_of_the_top_from_the_clean_face_eV": {"rev-vdW-DF2": 4.31, "r²SCAN+rVV10": 4.49, "optB88-vdW": 3.94, "RPBE": 3.4, "range": "1.09 eV, 27% of their mean size (0.55 eV without RPBE)", "signs": "agree"}, "rates": {"about": "By transition-state theory, at kT/h over the highest in free energy of the top and the two sides, with no tunnelling, diffusion or count of equivalent paths. Where two fragments meet, a constant is per site, and is to be multiplied by both coverages. The adsorbate's atoms vibrate harmonically on a rigid slab, with imaginary modes and those under 50 cm⁻¹ raised to that, which understates the entropy of what is loosely bound. They leave out the layer's own vibrations and the entropy of its arrangements. The products apart have no energy here, so no rise to them is counted.", "°C": [200, 300, 400], "forward": {"rev-vdW-DF2_zero_point_change_to_the_top_eV": -0.16, "rev-vdW-DF2_prefactor_over_the_top_at_300_°C_per_s": "1.4e+11", "log10_rate_constant_per_s": {"rev-vdW-DF2": [-8.9, -5.4, -2.9], "r²SCAN+rVV10": [-9.9, -6.3, -3.7], "optB88-vdW": [-9.5, -5.9, -3.4], "RPBE": [-13.8, -9.4, -6.3], "range": [4.9, 4.0, 3.4], "range_without_RPBE": [1.0, 0.9, 0.8]}}, "from_the_gas": {"about": "Of an ideal gas that is trapped at every collision, and then either leaves or takes this step, on 15 sites a nm². It assumes a free way to where the path begins, which may be a ready hole in the layer, so the real chance may be orders of magnitude lower.", "collisions_per_site_and_s_at_10_Pa": [5300.0, 4800.0, 4500.0], "log10_chance_per_collision_if_the_way_in_is_free": {"rev-vdW-DF2": [-16.9, -15.3, -14.2], "r²SCAN+rVV10": [-16.3, -14.8, -13.7], "optB88-vdW": [-14.5, -13.4, -12.5], "RPBE": [-35.8, -30.9, -27.4], "range": [21.3, 17.5, 14.9], "range_without_RPBE": [2.4, 1.9, 1.7]}}}, "in_rev-vdW-DF2": {"apart": {"Co(Me-amd)2*": "it lies clear of the slab"}, "along_the_path": {"before": {"eV_against_the_top_on_the_structures_mesh": -2.01, "parting_C23–H24_Å": 1.1, "bonded": "it lies clear of the slab"}, "top": {"eV_against_the_top_on_the_structures_mesh": 0.0, "parting_C23–H24_Å": 1.69, "bonded": "H to 1 Si"}, "after": {"eV_against_the_top_on_the_structures_mesh": -0.8, "parting_C23–H24_Å": 3.74, "bonded": "H to 1 Si"}}, "at_the_top": {"bonds_to_the_slab_Å": {"H24–Si(s)": [1.76]}, "own_bonds_Å": {"Co1–N6": 1.9, "C2–N6": 1.44, "Co1–C7": 2.3, "N6–C7": 1.34, "C7–C8": 1.5, "Co1–N12": 1.9, "C7–N12": 1.34, "N12–C13": 1.45, "Co1–N21": 1.85, "C17–N21": 1.44, "Co1–C22": 2.36, "N21–C22": 1.37, "C22–C23": 1.41, "Co1–N27": 1.84, "C22–N27": 1.36, "N27–C28": 1.44}, "bader_charge_e": -0.04, "bader_charges_e": {"Co1": 1.04, "C2": 0.36, "N6": -1.12, "C7": 0.98, "C8": 0.01, "N12": -1.11, "C13": 0.36, "C17": 0.37, "N21": -1.08, "C22": 0.84, "C23": -0.1, "N27": -1.08, "C28": 0.37}, "work_function_eV": {"the_layer_alone": 4.74, "with_it": 4.17}, "moment_of_the_cell_μB": 1.71, "wavenumbers_cm-1": "1236i 34 38 55 59 72 75 85 100 111 112 123 130 141 145 162 169 210 216 226 233 238 266 292 316 337 374 407 517 537 556 560 568 573 632 634 783 844 867 899 916 985 1001 1038 1051 1072 1074 1075 1083 1087 1114 1137 1141 1145 1198 1243 1341 1344 1368 1373 1393 1403 1408 1411 1417 1421 1427 1431 1432 1435 1440 1445 1447 1474 1475 1506 2885 2888 2894 2896 2935 2941 2942 2952 2959 2981 2995 2997 3015 3023 3053 3054 3143", "to_the_nearest_spectators_Å": ["H25–I(l) 2.74", "H26–I(l) 2.95", "H18–I(l) 3.01"], "structure_Å": "Co1 0.00 0.00 5.67; C2 0.99 2.95 5.61; H3 1.97 2.83 6.10; H4 1.16 2.95 4.52; H5 0.59 3.93 5.90; N6 0.12 1.87 6.02; C7 -1.22 1.92 6.03; C8 -2.09 3.10 5.78; H9 -1.52 4.04 5.74; H10 -2.62 2.98 4.82; H11 -2.86 3.18 6.56; N12 -1.68 0.67 6.24; C13 -3.08 0.33 6.14; H14 -3.65 0.77 6.99; H15 -3.19 -0.76 6.19; H16 -3.55 0.68 5.20; C17 2.99 -0.23 4.87; H18 3.43 -0.53 3.91; H19 3.59 -0.68 5.68; H20 3.09 0.87 4.94; N21 1.60 -0.59 4.97; C22 1.09 -1.81 4.62; C23 1.71 -2.78 3.80; H24 1.59 -2.66 2.12; H25 2.79 -2.71 3.74; H26 1.32 -3.80 3.82; N27 -0.17 -1.76 5.15; C28 -1.12 -2.84 5.21; H29 -1.85 -2.79 4.38; H30 -0.61 -3.82 5.17; H31 -1.68 -2.78 6.15; Si(s) 1.55 -2.61 0.35; I(l) 3.98 -4.81 2.44; I(l) -0.91 -4.61 2.07; I(l) 5.83 -0.67 2.10"}}, "notes": ["Each method takes the free molecule at its own lowest spin, with 1 unpaired electron in rev-vdW-DF2, but 3 in r²SCAN+rVV10. On the surface they all began from rev-vdW-DF2's spin, so one that favours another may bind it too weakly, by up to several tenths of an eV.", "Co(Me-amd)2* is bound differently on the clean face (Co to 2 Co and 4 Si; N to 1 Si (×2)), so the two faces' values are of unlike states.", "The two faces' tops are bound in unlike ways, so their difference includes a change of path.", "In RPBE the reactant lies above the free molecule at this structure, so barriers and rates from that state mean little there."], "doubts": ["Some of these results are doubtful; see the notes after them."], "notes_on_the_results": {"doubts": ["In rev-vdW-DF2 1 of 4 starts of Co(Me-amd)2* didn't stay as they were. The lowest of those became Co(Me-amd)* + Me-amd*, 1.96 eV above the given state, which may be short-lived.", "The top, with the layer, moves an atom of the slab by about 0.78 Å, so it doesn't simply lie on the face as that was cut."]}, "run_times": ["a search for a fragment's layers with the learned potential PET-MAD (158 atoms): 3,680 s on 16 vCPUs (AMD EPYC).", "anneals by molecular dynamics, and relaxations with a learned potential, and not DFT (153 atoms): 101 s on one shared H100.", "relaxations with a learned potential, and not DFT (153 atoms): 2 s on one shared H100.", "rev-vdW-DF2 relaxation of a slab in our DFT code, 5 runs (153 atoms): 112 to 397 s each on 16 vCPUs (AMD EPYC, Intel Xeon).", "rev-vdW-DF2 single point on a slab in our DFT code, with a search for lower electronic states, 3 runs (153 atoms): 51 to 1,622 s each on 16 vCPUs (AMD EPYC, Intel Xeon).", "a search for a fragment's poses with the learned potential PET-MAD (175 atoms): 1,896 s on 16 vCPUs (AMD EPYC).", "a search for a step's saddles with the learned potential PET-MAD, 3 runs (175 to 184 atoms): 2,403 to 5,062 s each on 16 vCPUs (AMD EPYC, Intel Xeon).", "a search for a fragment's poses among spectators with the learned potential PET-MAD (184 atoms): 5,899 s on 16 vCPUs (Intel Xeon).", "rev-vdW-DF2 search for a saddle and its ends in our DFT code, with the learned potential PET-MAD choosing the steps, 3 runs (184 atoms): 2,264 to 8,517 s each on 16 vCPUs (Intel Xeon).", "r²SCAN+rVV10 single point on a slab in our DFT code, with a search for lower electronic states (153 atoms): 855 s on 16 vCPUs (Intel Xeon).", "optB88-vdW single point on a slab in our DFT code, with a search for lower electronic states (153 atoms): 143 s on 16 vCPUs (AMD EPYC).", "RPBE single point on a slab in our DFT code, with a search for lower electronic states (153 atoms): 178 s on 16 vCPUs (Intel Xeon).", "rev-vdW-DF2 single point on a slab in our DFT code, with a search for lower electronic states (184 atoms): 435 s on 32 vCPUs (AMD EPYC).", "r²SCAN+rVV10 single point on a slab in our DFT code, with a search for lower electronic states (184 atoms): 584 s on 32 vCPUs (AMD EPYC).", "optB88-vdW single point on a slab in our DFT code, with a search for lower electronic states (184 atoms): 373 s on 32 vCPUs (AMD EPYC).", "RPBE single point on a slab in our DFT code, with a search for lower electronic states (184 atoms): 249 s on 32 vCPUs (AMD EPYC).", "rev-vdW-DF2 force constants of an adsorbate by finite differences in our DFT code, 6 runs (184 atoms): 1,739 to 6,813 s each on 16 vCPUs (AMD EPYC, Intel Xeon)."]}